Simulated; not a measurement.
{"formula": "Na2UTiN4", "space_group": "P2/m", "property": "relaxed structure and formation energy", "method": {"name": "r²SCAN", "program": "dft", "known_error": "On compounds of Pa to Cm in our tests, with or without rVV10, it missed over 50 measured formation enthalpies by 0.07 to 0.08 eV per atom and 147 volumes by 2.2% on average. Its competing phases and elements may have used any of our builds. Put on one zero, their energies agreed within 0.13 meV per atom in nine of ten, but about one magnetic run in fifty ended in another state."}, "notes": ["A learned potential took the relaxation's first steps, and DFT finished it. No distortion of lower symmetry was looked for, except any that an order of spins or orbitals brings, so the crystal may be unstable against one.", "The values with spin–orbit coupling rest on a further run, with no atom moved. All the others leave it out. With Pa to Cm we haven't tested the coupling's effect on the formation energy against measurement, and it can differ much between functionals and between programs.", "The hull is built from a list of measured and predicted phases of these elements, in the same method. Most of those were relaxed by a learned potential and then loosely by DFT, which in a few left the potential's cell as it was.", "In our tests the cohesive energies of 22 transition metals missed by 0.4 eV per atom on average, and a compound carries its elements' errors in proportion.", "In our tests the cohesive energies of Th to Cm missed by up to 1 eV per atom.", "A label such as Na1 counts that element's sites, in the structure's order.", "The formation energy is relative to bcc Na, α-U, ω-Ti (lower in r²SCAN than its usual form) and N₂ molecules.", "Our list of phases has no other structure of this formula, so none was compared.", "In our tests against measurement, r²SCAN bound U₂N₃ too strongly, by 0.12 to 0.15 eV per atom, though it had UN's formation energy right.", "Uranium has no stable isotope, so this crystal is radioactive.", "With spin–orbit coupling a gap in r²SCAN is usually too narrow, so it needn't be nearer the real one than the gap without."], "caution": "Some of these results are doubtful; see the notes after them.", "values": {"formation_energy_eV_per_atom": -1.202, "energy_above_hull_meV_per_atom": 11, "cohesive_energy_eV_per_atom": 5.13, "band_gap_eV": 0.67, "gap_is_direct": false, "least_direct_gap_eV": 1.08, "density_g_per_cm3": 6.24, "volume_Å3_per_atom": 12.9, "magnetic_order": "none", "formation_energy_with_spin_orbit_eV_per_atom": -1.232, "band_gap_with_spin_orbit_eV": 0.5, "least_direct_gap_with_spin_orbit_eV": 1.03, "dimensions_of_bonding": 3, "is_polar": false, "nearest_neighbours_Å": {"Ti–N": 2.05, "U–N": 2.09, "Na–N": 2.52}, "neighbours": {"Na1": "6 N (2 at 2.55 and 4 at 2.61 Å) [NaN₆ octahedron, angles 79 to 101°]", "Na2": "6 N (2 at 2.52 and 4 at 2.57 Å) [NaN₆ octahedron, angles 77 to 103°]", "U": "6 N (2 at 2.09 and 4 at 2.22 Å), 4 Ti at 3.22 Å and 2 U at 3.35 Å [UN₆ octahedron, angles 81 to 99°]", "Ti": "6 N (2 at 2.05 and 4 at 2.18 Å), 4 U at 3.22 Å and 2 Ti at 3.35 Å [TiN₆ octahedron, angles 80 to 100°]", "N1": "1 Ti at 2.05 Å, 2 U at 2.22 Å and 3 Na (1 at 2.55 and 2 at 2.57 Å)", "N2": "1 U at 2.09 Å, 2 Ti at 2.18 Å and 3 Na (1 at 2.52 and 2 at 2.61 Å)"}, "shortest_distances_of_other_pairs_Å": {"Na–Na": 3.22, "Na–U": 3.37, "Na–Ti": 3.37}, "lowest_mixture_of_other_formulas": [{"formula": "NaUN2", "space_group": "R-3m", "share_of_atoms": 0.5, "formation_energy_eV_per_atom": -1.274, "structure_is_from": "Alexandria"}, {"formula": "NaTi2N3", "space_group": "P-3m1", "share_of_atoms": 0.375, "formation_energy_eV_per_atom": -1.5, "structure_is_from": "our own calculations"}, {"formula": "NaN2", "space_group": "P4/mmm", "share_of_atoms": 0.094, "formation_energy_eV_per_atom": -0.142, "structure_is_from": "OQMD"}, {"formula": "Na", "share_of_atoms": 0.031}], "energy_above_that_mixture_meV_per_atom": 11}, "structure": {"cell": {"a": 5.509, "b": 3.35, "c": 5.852, "beta": 107.17}, "sites": [["Na", "1a", 0, 0, 0], ["Na", "1e", 0.5, 0.5, 0], ["U", "1f", 0, 0.5, 0.5], ["Ti", "1g", 0.5, 0, 0.5], ["N", "2m", 0.2402, 0, 0.6892], ["N", "2n", 0.2713, 0.5, 0.3152]], "relaxed_in": "r²SCAN", "before_relaxation": {"source": "a calculated one from the Alexandria database", "space_group": "P2/m", "cell": {"a": 5.544, "b": 3.364, "c": 5.915, "beta": 107.28}, "sites": [["Na", "1a", 0, 0, 0], ["Na", "1e", 0.5, 0.5, 0], ["U", "1f", 0, 0.5, 0.5], ["Ti", "1g", 0.5, 0, 0.5], ["N", "2m", 0.2378, 0, 0.6873], ["N", "2n", 0.2721, 0.5, 0.3159]]}}, "notes_on_the_results": {"notes": ["With a gap as narrow as this crystal's, r²SCAN can put the wrong valley lowest, as it does in Ge.", "Through its 6 N, Na1 shares edges with 6 Na, 4 U and 2 Ti, and corners with 6 Ti. Through its 6 N, Na2 shares edges with 6 Na, 2 U and 4 Ti, and corners with 6 U. Through its 6 N, U shares edges with 6 Na, 2 U and 4 Ti, and corners with 6 Na. Through its 6 N, Ti shares edges with 6 Na, 4 U and 2 Ti, and corners with 6 Na.", "The relaxed crystal is itself among the listed phases, one from Alexandria.", "No lower state came from starting with parallel or opposed spins.", "The band gap is indirect, from the zone-boundary point k = (0.5, 0.5, 0) to the zone-boundary point k = (0.5, 0, −0.5). The least direct gap lies at the zone-boundary point k = (0.5, 0, 0). Here k is in the reciprocal axes of the conventional cell.", "At its size, the gap in r²SCAN is typically 20 to 40% too narrow, by our tests, and can be under half the real one."]}, "run_times": {"relaxation_and_ground_state": ["The learned potential PET-OMat, first guess at the structure, which DFT may not use (8 atoms): 12 s on 4 vCPUs (AMD EPYC).", "r²SCAN single point, 6 runs: from 7 s (8 atoms, 120 k-points) to 16 s (8 atoms, 384 k-points) on 4 vCPUs (Intel Xeon), summing to 68 s.", "r²SCAN relaxation (8 atoms, 180 k-points, 7 steps): 16 s on 16 vCPUs (AMD EPYC).", "r²SCAN single point with band energies (8 atoms, 240 k-points, bands at 335 k-points): 5 s on 16 vCPUs (Intel Xeon).", "r²SCAN single point with band energies, 2 runs (8 atoms, 240 k-points): 11 s (bands at 33 k-points) and 12 s (bands at 59 k-points) on 4 vCPUs (Intel Xeon).", "r²SCAN+SOC single point with band energies, 2 runs (8 atoms, 120 k-points): 7 s (with a search for the band edges over many further k-points) and 8 s (bands at 13 k-points) on 16 vCPUs (AMD EPYC).", "Together these used 16 vCPU-minutes."]}}